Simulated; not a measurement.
{"series": "Core levels of the products of the adsorption of HF on GaN(10-10)", "what_changes": "how the surface is ended", "about": "These values are gathered from the members' own records, and the series may have further members that aren't given here. A pair of members is compared in the methods that have both. The methods disagree on it if two put it in opposite orders, each by more than any stated margin, and it's otherwise too close to tell if one is within that margin. Signs are counted likewise. A percentage is null where the mean size is within the margin. Agreement between methods doesn't show that they're right.", "quantities": [{"quantity": "F 1s binding energy from the clean face's vacuum level, in eV", "methods_and_checks": ["Plane-wave PAW DFT in VASP 6.6.1, as the difference of total energies with and without a core hole, corrected on a surface for the hole's periodic images. Each functional takes the same structure, which r²SCAN+rVV10 in our DFT code relaxed, mostly from a learned potential's proposal. Each element's binding energies are tied to one measured line, so the functionals' agreement on their size shows little, and it's their changes between members that test them. The runs have a frozen core, and on our test molecules r²SCAN's 2p shifts of Al, Si, P and S were on average 6 to 7% larger than all-electron PySCF's, by up to 0.6 eV, and some metals' were off by as large a share or more. A small shift whose initial- and final-state parts nearly cancel can be off by a larger one. A member with unlike atoms of an element gives the sort that its note names. Unless the quantity names an element, that atom can be of another element from one member to the next, as the one that binds comes first. Outside metals each face has its own zero, its vacuum level, so a change of binding energy between faces includes that of their potentials, and spectra wouldn't show it as it stands. Members can differ in their site and coverage, and their own records have the known errors."], "members": [{"member": "bare GaN(10-10)", "note": "1s of F, bonded to Ga of the surface; its sort is unchecked against measurements", "r²SCAN": 688.67, "HSE06": 688.57, "PBEsol": 688.75}, {"member": "GaN(10-10), with one NH₂ on each top Ga and one H on each top N", "note": "1s of F (which has no bond to the surface); its sort is unchecked against measurements", "r²SCAN": 686.79, "HSE06": 686.69, "PBEsol": 686.9}], "agreement": {"margin": 0.1, "all methods": {"on_each_member's_sign": {"agree": 2, "disagree": 0}, "on_each_pair's_order": {"agree": 1, "disagree": 0}}, "HSE06 against r²SCAN": {"on_each_member's_sign": {"agree": 2, "disagree": 0}, "on_each_pair's_order": {"agree": 1, "disagree": 0}, "mean_difference": -0.1, "mean_absolute_difference_as_percent_of_the_mean_size": 0.0, "mean_absolute_difference_in_changes_between_members_as_percent_of_their_mean_size": 0.0}, "PBEsol against r²SCAN": {"on_each_member's_sign": {"agree": 2, "disagree": 0}, "on_each_pair's_order": {"agree": 1, "disagree": 0}, "mean_difference": 0.095, "mean_absolute_difference_as_percent_of_the_mean_size": 0.0, "mean_absolute_difference_in_changes_between_members_as_percent_of_their_mean_size": 1.6}}}, {"quantity": "shift from free HF's F bonded to H, in eV", "methods_and_checks": ["Plane-wave PAW DFT in VASP 6.6.1, as the difference of total energies with and without a core hole, corrected on a surface for the hole's periodic images. Each functional takes the same structure, which r²SCAN+rVV10 in our DFT code relaxed, mostly from a learned potential's proposal. Each element's binding energies are tied to one measured line, so the functionals' agreement on their size shows little, and it's their changes between members that test them. The runs have a frozen core, and on our test molecules r²SCAN's 2p shifts of Al, Si, P and S were on average 6 to 7% larger than all-electron PySCF's, by up to 0.6 eV, and some metals' were off by as large a share or more. A small shift whose initial- and final-state parts nearly cancel can be off by a larger one. A member with unlike atoms of an element gives the sort that its note names. Unless the quantity names an element, that atom can be of another element from one member to the next, as the one that binds comes first. Outside metals each face has its own zero, its vacuum level, so a change of binding energy between faces includes that of their potentials, and spectra wouldn't show it as it stands. Members can differ in their site and coverage, and their own records have the known errors."], "members": [{"member": "bare GaN(10-10)", "note": "1s of F, bonded to Ga of the surface; counted from free HF's F bonded to H; its sort is unchecked against measurements", "r²SCAN": -5.64, "HSE06": -5.74, "PBEsol": -5.56}, {"member": "GaN(10-10), with one NH₂ on each top Ga and one H on each top N", "note": "1s of F (which has no bond to the surface); counted from free HF's F bonded to H; its sort is unchecked against measurements", "r²SCAN": -7.52, "HSE06": -7.62, "PBEsol": -7.41}], "agreement": {"margin": 0.1, "all methods": {"on_each_member's_sign": {"agree": 2, "disagree": 0}, "on_each_pair's_order": {"agree": 1, "disagree": 0}}, "HSE06 against r²SCAN": {"on_each_member's_sign": {"agree": 2, "disagree": 0}, "on_each_pair's_order": {"agree": 1, "disagree": 0}, "mean_difference": -0.1, "mean_absolute_difference_as_percent_of_the_mean_size": 1.5, "mean_absolute_difference_in_changes_between_members_as_percent_of_their_mean_size": 0.0}, "PBEsol against r²SCAN": {"on_each_member's_sign": {"agree": 2, "disagree": 0}, "on_each_pair's_order": {"agree": 1, "disagree": 0}, "mean_difference": 0.095, "mean_absolute_difference_as_percent_of_the_mean_size": 1.4, "mean_absolute_difference_in_changes_between_members_as_percent_of_their_mean_size": 1.6}}}, {"quantity": "shift from the substrate's own line, of a surface atom that the species has changed, in eV", "methods_and_checks": ["Plane-wave PAW DFT in VASP 6.6.1, as the difference of total energies with and without a core hole, corrected on a surface for the hole's periodic images. Each functional takes the same structure, which r²SCAN+rVV10 in our DFT code relaxed, mostly from a learned potential's proposal. Each element's binding energies are tied to one measured line, so the functionals' agreement on their size shows little, and it's their changes between members that test them. The runs have a frozen core, and on our test molecules r²SCAN's 2p shifts of Al, Si, P and S were on average 6 to 7% larger than all-electron PySCF's, by up to 0.6 eV, and some metals' were off by as large a share or more. A small shift whose initial- and final-state parts nearly cancel can be off by a larger one. A member with unlike atoms of an element gives the sort that its note names. Unless the quantity names an element, that atom can be of another element from one member to the next, as the one that binds comes first. Outside metals each face has its own zero, its vacuum level, so a change of binding energy between faces includes that of their potentials, and spectra wouldn't show it as it stands. Members can differ in their site and coverage, and their own records have the known errors."], "members": [{"member": "bare GaN(10-10)", "note": "2p3/2 of surface Ga bonded to 3 N, and to F of the species; its sort is unchecked against measurements", "r²SCAN": 0.4, "HSE06": 0.45, "PBEsol": 0.36}, {"member": "GaN(10-10), with one NH₂ on each top Ga and one H on each top N", "note": "1s of surface N bonded to 3 H and Ga; its sort is unchecked against measurements", "r²SCAN": 2.8, "HSE06": 2.77, "PBEsol": 2.54}], "agreement": {"margin": 0.1, "all methods": {"on_each_member's_sign": {"agree": 2, "disagree": 0}, "on_each_pair's_order": {"agree": 1, "disagree": 0}}, "HSE06 against r²SCAN": {"on_each_member's_sign": {"agree": 2, "disagree": 0}, "on_each_pair's_order": {"agree": 1, "disagree": 0}, "mean_difference": 0.01, "mean_absolute_difference_as_percent_of_the_mean_size": 2.5, "mean_absolute_difference_in_changes_between_members_as_percent_of_their_mean_size": 3.3}, "PBEsol against r²SCAN": {"on_each_member's_sign": {"agree": 2, "disagree": 0}, "on_each_pair's_order": {"agree": 1, "disagree": 0}, "mean_difference": -0.15, "mean_absolute_difference_as_percent_of_the_mean_size": 9.4, "mean_absolute_difference_in_changes_between_members_as_percent_of_their_mean_size": 9.2}}}]}